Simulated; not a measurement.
{"formula": "Li3NbO4", "space_group": "I-43m", "property": "point defect", "of": {"defect": "Mg on Li's site"}, "method": {"name": "r²SCAN supercell at one k-point, searched from several starting structures in PBEsol, corrected for its size, and set against HSE06's band edges, with the energies of the states that are stable or nearly so from a larger supercell of 256 atoms", "program": "VASP 6.6.1, with our DFT code for the band edges and the permittivity, and pydefect 0.10.1 for the correction", "known_error": "Twenty donors' levels were 0.15 eV from measured ones on average, but the seven deeper than 0.1 eV were 0.4 off and the worst 1.4; formation energies were 0.5 eV off for Schottky and Frenkel pairs, nearly all in halides, and a like calculation of neutral oxygen vacancies was 0.8 eV off; those tests had no larger supercell."}, "notes": ["Only the nearest neighbours are listed, so longer bonds may be left out. In such a compound of Nb, HSE06's gap may be too wide as well as too narrow, and the levels' depths err with it. The edges' error also passes into the formation energies of charged states, and of those with a shallow or localised carrier.", "The remaining notes are on the crystal's structure and ground state.", "In a wide-gap oxide of Ti, V, Nb, Ta, Mo or W, the gap in r²SCAN is typically 0 to 15% below the measured edge of absorption, by our tests."], "caution": "Some of these results are doubtful; see the notes after them.", "structure": {"cell": {"a": 8.397}, "sites": [["Li", "24g", 0.1211, 0.1211, 0.3937], ["Nb", "8c", 0.3594, 0.3594, 0.3594], ["O", "8c", 0.1134, 0.1134, 0.1134], ["O", "24g", 0.123, 0.123, 0.6372]], "relaxed_in": "r²SCAN", "starting_structure": "a measured one from the Crystallography Open Database"}, "values": {"host_band_gap_eV": 5.51, "stable_charges": [1, 0], "further_charges_may_be_stable": true, "transition_levels": [{"charges": "+1/0", "above_valence_band_eV": 4.32, "below_conduction_band_eV": 1.2, "kind": "electron localised at the defect"}], "formation_energy_with_fermi_level_at_valence_band_top_eV": {"+1": -3.76, "0": 0.56}, "formation_energy_with_fermi_level_in_mid_gap_eV": -1.0, "growth_for_these_energies": {"favours_the_defect": "most", "chemical_potentials_from_elements_at_0_K_eV": {"Mg": -1.57, "Li": -0.9}, "in_equilibrium_with": ["solid LiNbO₂ from the Materials Project", "solid Li₃Mg₂NbO₆ from OQMD"]}, "unpaired_electrons": {"+1": 0, "0": 1}, "capture_of_a_carrier": {"charge_before": 0, "captures": "hole", "zero_phonon_line_eV": 4.31, "relaxation_energy_eV": 1.03, "mean_phonon_energy_meV": 76, "huang_rhys_factor": 13.5, "classical_barrier_to_nonradiative_capture_eV": 2.61, "emission_peak_if_radiative_eV": 3.28, "emission_width_at_300_K_eV": 0.7}}, "ground_state": {"method": "r²SCAN", "program": "our DFT code", "energy_above_hull_meV_per_atom": 0, "magnetic_order": "none"}, "notes_on_the_results": {"notes": ["Charges from +1 to −1 were calculated, in a supercell of 128 atoms whose images lie 11.9 Å apart. There, at one mean-value k-point, away from Γ, VASP relaxed 19 defect structures with PBEsol, and then, with r²SCAN, the best at each charge that the defect held. A relaxation stops, often at its first step in the second functional, once it is predicted to gain under 4 meV more in the first or 8 meV in the second, and that gain is counted. One that runs out of steps may have up to 50 meV left. The size correction (after Kumagai and Oba) uses a static permittivity of 17.3.", "Aligned by the mean electrostatic potential, HSE06's valence-band top lies 0.73 eV below r²SCAN's, and its conduction-band bottom 0.32 eV above r²SCAN's, whose gap is 4.47 eV with the supercell's settings. Unless it is said below, a deep level stays put while those edges move, so its depth changes by that edge's shift.", "With r²SCAN, VASP also relaxed the states that are stable or nearly so in a larger supercell, of 256 atoms whose images lie 14.5 Å apart, and corrected them likewise. That changed their energies by +0.02 eV at +1 and 0.00 eV at 0 with the electron trapped. The results include those changes, while the structures, the relaxation that follows a capture and any other state's energy are the first cell's. Counting from the valence-band top, the first cell alone gave (+1/0) at 4.33 eV.", "At the level (+1/0) the electron is localised on a single Nb (one with 6 O neighbours). Its energy is taken from the orbital that it fills, in the distorted cell with that orbital empty, since r²SCAN would spread it out, and moves with the conduction-band bottom from r²SCAN to HSE06. It isn't known whether the defect can turn negative, since no starting structure put a second electron into the first one's distortion.", "At a charge of +1, it has 6 O at 2.04 to 2.21 Å, where Li had 6 O at 2.05 to 2.36 Å. At a charge of 0 the defect has the localised electron. 68% of its orbital is on one Nb, with 7% on another Nb nearby. The first Nb's 6 bonds to O, of 1.88 to 2.18 Å, lengthen by between 0.01 and 0.09 Å.", "At a charge of 0 the defect can capture a hole from the valence-band top, which frees 4.31 eV. The atoms then move, by 1.4 amu^½ Å in mass-weighted distance, and give 1.03 eV to phonons, so the emission peaks at 3.28 eV. Of that relaxation, 0.35 eV is the correction for the cell's size, mostly for the ions' polarisation beyond it. The motion and its forces are only those within the cell. By the forces that set off that motion, the phonons' mean energy is 76 meV, and so the Huang–Rhys factor is 14. That makes the band 0.66 eV wide at half its height in the cold, and 0.70 eV at 300 K. The two states' parabolas cross 2.6 eV up, which is the classical barrier to capture without light. Any error in HSE06's gap passes into these energies. Stiff modes rule the phonons' mean energy, so the Huang–Rhys factor is a lower bound. The hole is taken from its band's edge, though by this method it first traps itself in this crystal, by 0.74 eV, which would lower the zero-phonon line by as much. In our tests in GaN, this method's emission peaks were 0.15 to 0.9 eV too low.", "At a charge of −1, r²SCAN's own state would be stable. It is left out, since this method can't put a further electron's energy on the same footing as the trapped first one's, so the defect may well turn negative.", "These further numbers aren't settled. A state at a charge of −1 isn't counted, since this method can't put a further, loosely held electron on the same footing as the trapped first one. If it is counted, then by r²SCAN's own states, at +1, 0 and −1, without the trapped one, (0/−1) lies 0.60 eV below the conduction-band bottom.", "By this method an electron also traps itself in the perfect crystal, by 0.64 eV, so no more than the rest of its depth binds it to the defect.", "O₂ is taken as no richer than at 1000 K and 1 bar, and all else is at 0 K. With the Fermi level less than 3.76 eV above the valence-band top its energy is below zero, so it would form until it had pushed the Fermi level back."]}, "run_times": {"this_property": ["Our DFT code, r²SCAN single point (32 atoms, 32 k-points): 11 s on 4 vCPUs (AMD EPYC).", "Our DFT code, HSE06 single point with band energies (32 atoms, 3×3×3 k-mesh, bands at 3 k-points): 59 s on 16 vCPUs (AMD EPYC).", "Our DFT code, r²SCAN single point with band energies (32 atoms, 4×4×4 k-mesh, bands at 4 k-points): 7 s on 4 vCPUs (AMD EPYC).", "Our DFT code, r²SCAN DFPT Γ-point phonons, permittivity and Born charges with their ground state (32 atoms, 32 k-points, further k-points of its own for the field's response): 29 s on 16 vCPUs (AMD EPYC).", "pydefect, finite-size charge corrections, 28 runs: 2 to 4 s each on 4 vCPUs (AMD EPYC), summing to 76 s.", "Its runs, timed or not, include those on the perfect crystal, and any on an element, but not those behind its hull of competing phases."]}}